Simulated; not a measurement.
{"formula": "C12H14O10", "space_group": "P-1", "property": "Bader charges", "method": {"name": "r²SCAN+rVV10, with Bader's analysis of the density", "program": "our DFT code", "known_error": "In our tests on over 100 crystals, our DFT code's and VASP's mean charges of an element differed by 0.01 e in the median, and by about 0.3 e at most, in perchlorates, where our DFT code's match a calculation with all the electrons."}, "notes": ["Sites are numbered by element in the order of the structure's list, and are given only where an element's atoms differ by 0.05 e or more.", "A Bader charge is not an oxidation state: in a salt it's usually smaller, and in an alloy it also counts how the atoms share the space.", "Our own script averages the atoms' charges, and gives any maximum of the density on a bond between two like atoms of a non-metal or metalloid to those atoms.", "The remaining notes are on the crystal's structure and ground state.", "In a crystal of molecules, the gap in r²SCAN+rVV10 was typically 35 to 45% narrower than by G₀W₀ in our tests."], "structure": {"cell": {"a": 3.7, "b": 11.019, "c": 15.629, "alpha": 89.55, "beta": 89.36, "gamma": 88.95}, "sites": [["C", "2i", 0.0002, 0.1202, 0.4753], ["C", "2i", -0.0372, 0.08, 0.8755], ["C", "2i", 0.1233, 0.9101, 0.4432], ["C", "2i", 0.1256, 0.0324, 0.4181], ["C", "2i", 0.2378, 0.8057, 0.3881], ["C", "2i", 0.2583, 0.5593, 0.1714], ["C", "2i", 0.2797, 0.0731, 0.3344], ["C", "2i", 0.3143, 0.2949, 0.1076], ["C", "2i", 0.3323, 0.5668, 0.6032], ["C", "2i", 0.3897, 0.523, 0.0845], ["C", "2i", 0.3951, 0.4039, 0.0538], ["C", "2i", 0.4969, 0.6168, 0.0304], ["H", "2i", 0.0093, 0.2149, 0.457], ["H", "2i", 0.0323, 0.1455, 0.1057], ["H", "2i", 0.1547, 0.9255, 0.0604], ["H", "2i", 0.0619, 0.4844, 0.7338], ["H", "2i", 0.1887, 0.7357, 0.277], ["H", "2i", 0.2486, 0.9002, 0.1708], ["H", "2i", 0.1595, 0.1528, 0.8733], ["H", "2i", 0.2806, 0.2093, 0.2562], ["H", "2i", 0.2597, 0.9672, 0.8025], ["H", "2i", 0.2517, 0.6466, 0.6401], ["H", "2i", 0.2265, 0.5753, 0.5383], ["H", "2i", 0.3344, 0.3903, 0.6301], ["H", "2i", 0.3737, 0.4396, 0.3999], ["H", "2i", 0.4851, 0.7087, 0.0543], ["O", "2i", 0.0274, 0.4864, 0.2065], ["O", "2i", 0.1046, 0.2195, 0.0688], ["O", "2i", 0.087, 0.8039, 0.3131], ["O", "2i", 0.1616, 0.1816, 0.3113], ["O", "2i", 0.1364, 0.9657, 0.8584], ["O", "2i", 0.1873, 0.4625, 0.6456], ["O", "2i", 0.3612, 0.6546, 0.2029], ["O", "2i", 0.4492, 0.2786, 0.1781], ["O", "2i", 0.4426, 0.7269, 0.4166], ["O", "2i", 0.5013, 0.0122, 0.2941]], "relaxed_in": "r²SCAN+rVV10", "starting_structure": "a measured one from the Crystallography Open Database"}, "values": {"mean_charges_e": {"C": 0.65, "H": 0.32, "O": -1.23}, "charges_of_unlike_sites_e": {"C1": 0.01, "C2": 0.47, "C3": 0.0, "C4": 0.01, "C5": 1.73, "C6": 1.72, "C7": 1.7, "C8": 1.74, "C9": 0.45, "C10": 0.01, "C11": 0.0, "C12": 0.01, "H1": 0.11, "H2": 0.67, "H3": 0.04, "H4": 0.67, "H5": 0.66, "H6": 0.06, "H7": 0.03, "H8": 0.66, "H9": 0.64, "H10": 0.06, "H11": 0.03, "H12": 0.65, "H13": 0.05, "H14": 0.1, "O1": -1.23, "O2": -1.24, "O3": -1.22, "O4": -1.23, "O5": -1.2, "O6": -1.2, "O7": -1.25, "O8": -1.24, "O9": -1.24, "O10": -1.24}, "mean_basin_volumes_Å3": {"C": 7.9, "H": 4.3, "O": 16.1}}, "ground_state": {"method": "r²SCAN+rVV10", "program": "our DFT code", "energy_above_hull_meV_per_atom": 165, "magnetic_order": "none"}, "notes_on_the_results": {"notes": ["The remaining notes are on the crystal's structure and ground state.", "Its volume ends 7% smaller than in the measured structure from which it began. The calculation leaves out thermal and zero-point expansion."]}, "run_times": {"this_property": ["Our DFT code, r²SCAN+rVV10 single point with Bader charges (72 atoms, 60 k-points): 23 s on 16 vCPUs (AMD EPYC)."]}}